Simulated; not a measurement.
{"formula": "Zn4O3S", "space_group": "I-42m", "property": "second-order optical susceptibility", "method": {"name": "r²SCAN perturbation theory to third order, for the electrons at low frequency with the ions held", "program": "The DFT code, with our own scripts for the figures over directions", "known_error": "In our tests on CdTe, ZnGeP₂, GaAs and ZnO, whose gaps in r²SCAN are under 1.5 eV, the largest entries were 1.2, 1.2, 1.35 and 3.2 times those measured with infrared light (ZnO's by Zu et al., arXiv:2304.14532), and a smaller entry was far rougher."}, "notes": ["The response has local fields but no excitons, and keeps r²SCAN's own gap, which is about 1.3 eV on its k-mesh, though a mesh can miss the band edges.", "d is half of χ⁽²⁾, in Voigt's notation with x, y and z along a, b and c. Symmetry, and Kleinman's at low frequency, gives the entries that aren't listed, and all change sign in the inverted crystal.", "A powder's d is Kurtz and Perry's root mean square over orientations, which ignores phase matching. The largest d is a size, without its sign.", "A direction in square brackets is a lattice vector's.", "r²SCAN can make the gap of an oxide of Zn far too narrow and the electrons' response too large, as in our tests it made ZnO's d₃₃ three times what Zu et al. (arXiv:2304.14532) measured.", "The remaining notes are on the crystal's structure and ground state.", "The gap of an oxide of Zn, Cd, In or tetravalent Sn in r²SCAN is often half the real one."], "values": {"powder_d_pm_per_V": 12.5, "largest_d_with_pump_and_harmonic_polarised_alike_pm_per_V": 17.1, "light_polarised_for_that_d": "along [221]", "d_pm_per_V": {"d14": 14.8}, "refractive_indices_for_light_polarised": {"across c": 2.203, "along c": 2.236}, "miller_ratio_pm_per_V": 0.211}, "structure": {"cell": {"a": 4.782, "c": 9.38}, "sites": [["Zn", "8i", 0.2231, 0.2231, 0.1367], ["O", "2a", 0, 0, 0], ["O", "4d", 0, 0.5, 0.25], ["S", "2b", 0, 0, 0.5]], "relaxed_in": "r²SCAN", "starting_structure": "a calculated one from the Open Quantum Materials Database"}, "ground_state": {"method": "r²SCAN", "program": "dft", "energy_above_hull_meV_per_atom": 68, "magnetic_order": "none"}, "notes_on_the_results": {"notes": ["Miller's ratio is the powder's d over the cube of the mean linear susceptibility. The run bounds its own numerical error at 0.01 pm/V in an entry of d."]}, "run_times": {"this_property": ["r²SCAN DFPT Raman tensors and χ⁽²⁾ with their ground state (8 atoms, 5×5×5 k-mesh, 9×9×9 k-mesh for the density and further k-points of its own for the field's response): 2.1 min on 16 vCPUs (AMD EPYC)."]}}